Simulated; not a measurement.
{"formula": "Sc4OsCl4", "space_group": "C2/c", "property": "Seebeck coefficient against doping and temperature", "of": {"carriers": "electrons"}, "method": {"name": "Boltzmann equation at a constant relaxation time, on HSE06's bands with spin–orbit coupling, as our own script fitted them to its levels and r²SCAN's", "program": "The DFT code and BoltzTraP2 26.3.1", "known_error": "In our tests on 16 doped crystals with gaps under 1 eV in r²SCAN, it missed 66 measured coefficients by 20 μV/K in the median, and nine in ten by under 70. Our checks add no k-points between the lines that a note describes, so a value can occasionally be off by several times what they show, above all where many bands cross near an edge, as in a supercell."}, "notes": ["Each mass is that of one parabolic band with as many electrons and the same conductivity or Seebeck coefficient. Those are of the electrons alone, and count the undoped crystal's own among them.", "The values without an axis are for grains of all orientations side by side. In so low a symmetry the axes are the conductivity's principal ones, which are found anew at each doping and temperature.", "While one sign of carrier conducts, the coefficient depends on how the relaxation time changes with energy, and not on its length. The second set of values has scattering in proportion to the density of states, which in doped crystals missed measurements by more, nearly always falling short, and sometimes had the wrong sign.", "Doping only moves the Fermi level in the static crystal's bands, which is crude at 10²¹ per cm³. Phonon drag and polarons are left out, and whether the crystal can be so doped or so heated isn't calculated.", "The remaining notes are on the crystal's structure and ground state.", "With spin–orbit coupling a gap in r²SCAN is usually too narrow, so it needn't be nearer the real one than the gap without."], "caution": "Some of these results are doubtful; see the notes after them.", "structure": {"cell": {"a": 11.408, "b": 11.266, "c": 6.147, "beta": 90.77}, "sites": [["Sc", "8f", 0.0774, 0.1822, 0.484], ["Sc", "8f", 0.1803, 0.0772, 0.0135], ["Os", "4e", 0, 0.9903, 0.25], ["Cl", "8f", 0.1205, 0.3025, 0.1011], ["Cl", "8f", 0.1944, 0.3867, 0.6022]], "relaxed_in": "r²SCAN", "starting_structure": "a calculated one from the Materials Project"}, "values": {"net_doping_per_cm3": [1e+18, 1e+19, 1e+20, 1e+21], "seebeck_coefficient_microvolt_per_K": {"300 K": [-744, -546, -350, -160], "600 K": [-799, -601, -402, -203], "900 K": [-437, -623, -430, -231]}, "seebeck_coefficient_with_scattering_by_density_of_states_microvolt_per_K": {"300 K": [-658, -460, -268, -117], "600 K": [-766, -567, -370, -181], "900 K": [null, -591, -413, -217]}, "seebeck_coefficient_by_axis_microvolt_per_K": {"best conducting": {"300 K": [-740, -542, -346, -159], "600 K": [-799, -601, -402, -203], "900 K": [null, -622, -431, -232]}, "second": {"300 K": [-742, -544, -347, -159], "600 K": [-794, -595, -397, -197], "900 K": [-796, -620, -422, -222]}, "third": {"300 K": [-757, -558, -360, -164], "600 K": [-806, -608, -409, -210], "900 K": [-734, -626, -439, -240]}}, "conductivity_over_relaxation_time_1e18_per_ohm_m_s": {"300 K": [0.0057, 0.056, 0.56, 5.0], "600 K": [0.0039, 0.039, 0.39, 3.6], "900 K": [0.0043, 0.03, 0.3, 2.8]}, "conductivity_over_relaxation_time_by_axis_1e18_per_ohm_m_s": {"best conducting": {"300 K": [0.0069, 0.069, 0.68, 6.0], "600 K": [0.0047, 0.047, 0.46, 4.3], "900 K": [0.0063, 0.036, 0.36, 3.3]}, "second": {"300 K": [0.0059, 0.059, 0.58, 5.1], "600 K": [0.0039, 0.039, 0.39, 3.6], "900 K": [0.0033, 0.029, 0.29, 2.7]}, "third": {"300 K": [0.0042, 0.042, 0.41, 3.8], "600 K": [0.0031, 0.031, 0.3, 2.8], "900 K": [0.0033, 0.024, 0.24, 2.3]}}, "undoped_seebeck_coefficient_microvolt_per_K": {"600 K": 369, "900 K": 322}, "undoped_seebeck_coefficient_with_scattering_by_density_of_states_microvolt_per_K": {"600 K": 852, "900 K": 640}, "undoped_seebeck_coefficient_by_axis_microvolt_per_K": {"best conducting": {"600 K": 844, "900 K": 620}, "second": {"600 K": -1114, "900 K": -804}, "third": {"600 K": -1103, "900 K": -798}}, "undoped_conductivity_over_relaxation_time_1e18_per_ohm_m_s": {"600 K": 4e-05, "900 K": 0.0039}, "undoped_conductivity_over_relaxation_time_by_axis_1e18_per_ohm_m_s": {"best conducting": {"600 K": 9e-05, "900 K": 0.0092}, "second": {"600 K": 1.5e-05, "900 K": 0.0012}, "third": {"600 K": 1.4e-05, "900 K": 0.0012}}, "undoped_carriers_of_each_sign_per_cm3": {"600 K": 3500000000000000.0, "900 K": 3.9e+17}, "fermi_level_above_the_conduction_band_bottom_eV": {"300 K": [-0.16, -0.09, -0.04, 0.03], "600 K": [-0.38, -0.26, -0.14, -0.01], "900 K": [-0.6, -0.43, -0.25, -0.07]}, "conductivity_mass_in_electron_masses": {"300 K": [5.0, 5.0, 5.1, 5.7], "600 K": [7.2, 7.2, 7.3, 7.9], "900 K": [9.5, 9.5, 9.5, 10]}, "seebeck_mass_in_electron_masses": {"300 K": [7.0, 7.0, 7.0, 6.7], "600 K": [5.3, 5.3, 5.3, 4.9], "900 K": [4.4, 4.4, 4.4, 4.2]}, "highest_power_factor_over_relaxation_time_1e10_W_per_m_K2_s": {"300 K": 13, "600 K": 15, "900 K": 15}, "doping_at_that_power_factor_per_cm3": {"300 K": 8e+20, "600 K": 1e+21, "900 K": 1e+21}, "seebeck_coefficient_at_that_power_factor_microvolt_per_K": {"300 K": -179, "600 K": -203, "900 K": -231}, "gap_of_these_bands_eV": 1.3}, "ground_state": {"method": "r²SCAN", "program": "dft", "energy_above_hull_meV_per_atom": 0, "magnetic_order": "none"}, "notes_on_the_results": {"notes": ["The bands are r²SCAN's, corrected by a fit to HSE06's own levels at 35 k-points. Near the edges the fit misses a point that is left out of it by about 5 meV, on average.", "The bands have a gap of 1.30 eV, against a gap of 0.73 eV in r²SCAN with spin–orbit coupling.", "Within 0.3 eV of their bottom, the conduction bands have minima at Γ (one valley), at the zone-boundary point k = (1, 0, 0) (one valley, 0.03 eV higher), at a point near k = (0.67, 0, −0.12) (2 valleys, 0.08 eV higher), at a point near k = (0, 0.46, 0.5) (2 valleys, 0.10 eV higher) and further off at other points. Here k is in the reciprocal axes of the conventional cell. Valleys with a barrier of under 15 meV between them count as one. Where two bands cross, the interpolation can make the crossing look like a valley.", "The sums count the calculated bands' states within 1.2 eV of the band edges, with BoltzTraP2's limit on the Fermi function's argument (fd._FD_XMAX) set to 60. For the second set, our script finds the mean squared velocity at each energy in bins of 0.005 meV, on up to eight randomly shifted k-meshes.", "BoltzTraP2 interpolated the bands from 429 k-points that symmetry leaves distinct, and misses further points near the edges by about 1 meV. The crystal's lattice planes lie up to 8.0 Å apart, so each k-point near a band edge was put on a line of 16 across the zone, at right angles to those planes. As a check, the sums were repeated with lines of half as many, with other random shifts. That changes the given tables of Seebeck coefficients and conductivities by 4% or less, with a coefficient's size taken as at least 86 μV/K and at most 500. Any that it changes by over 5%, or doesn't give, is null, as is an axis's coefficient wherever its conductivity is. So is any mass or power factor that rests on one, or itself changes by over 10%, or whose best doping isn't settled.", "The undoped crystal's own electrons and holes change the coefficient by 10 μV/K or more up to 10¹⁸ per cm³ at 900 K, and the second set's often at heavier doping and lower temperature too. Those values hang on the gap, and on giving electrons and holes the same relaxation time.", "The undoped values hang on the gap, and the coefficient above all on the assumption that electrons and holes have the same relaxation time. At 600 K they hold only for a perfect crystal, since a real one's defects can outnumber so few carriers. At 300 K so few carriers cross the gap that they aren't given.", "The highest power factor is sought among the dopings of 10¹⁷ to 10²¹ per cm³ that give the coefficient the carriers' own sign, and leave the Fermi level within 0.5 eV of the gap. At 600 and 900 K it is still rising at one of those limits.", "The remaining notes are on the crystal's structure and ground state.", "At its size, the gap in r²SCAN is typically 20 to 40% too narrow, by our tests, and can be under half the real one."]}, "run_times": {"this_property": ["r²SCAN+SOC single point with band energies, 5 runs (18 atoms, 48 k-points): from 17 s (bands at 5 k-points) to 48 s (bands at 46 k-points) on 16 vCPUs (AMD EPYC), summing to 2.9 min.", "Gaussian-process model of a hybrid's correction to the bands, 3 runs: 1 to 2 s each on 4 vCPUs (Intel Xeon), summing to 5 s.", "HSE06+SOC single point with band energies, 2 runs (18 atoms, 8 k-points, light settings): 1.7 min (bands at 12 k-points) and 2.0 min (bands at 18 k-points) on 32 vCPUs (AMD EPYC).", "r²SCAN+SOC single point with band energies, 5 runs (18 atoms, 48 k-points): from 2.0 min to 6.8 min (both of those: bands at 66 k-points) on 16 vCPUs (Intel Xeon), summing to 17 min.", "BoltzTraP2, band interpolation and Boltzmann transport, 2 runs (18 atoms, 19 bands): 10 s (177 irreducible k-points) and 16 s (429 irreducible k-points) on 4 vCPUs (AMD EPYC).", "BoltzTraP2, band interpolation and search for valleys (18 atoms, 19 bands, 104 irreducible k-points): 2 s on 4 vCPUs (AMD EPYC).", "Together these used 7.4 vCPU-hours."]}}